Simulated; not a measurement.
{"formula": "CoZnGa", "space_group": "Pmmm", "property": "Bader charges", "method": {"name": "r²SCAN, with Bader's analysis of the density", "program": "our DFT code", "known_error": "In our tests on over 100 crystals, our DFT code's and VASP's mean charges of an element differed by 0.01 e in the median, and by about 0.3 e at most, in perchlorates, where our DFT code's match a calculation with all the electrons."}, "notes": ["A Bader charge is not an oxidation state: in a salt it's usually smaller, and in an alloy it also counts how the atoms share the space.", "Our own script averages the atoms' charges, and gives any maximum of the density on a bond between two like atoms of a non-metal or metalloid to those atoms.", "Electrons between the atoms, as in an electride, count as an atom's unless the density has a maximum there.", "The remaining notes are on the crystal's structure and ground state.", "r²SCAN can give a metal moments that are too large, or that the real one lacks, and can choose the wrong order."], "structure": {"cell": {"a": 2.63, "b": 3.994, "c": 4.197}, "sites": [["Co", "1a", 0, 0, 0], ["Zn", "1d", 0.5, 0, 0.5], ["Ga", "1f", 0.5, 0.5, 0]], "relaxed_in": "r²SCAN", "starting_structure": "a calculated one from the Alexandria database"}, "values": {"mean_charges_e": {"Co": -0.36, "Zn": 0.18, "Ga": 0.18}, "mean_basin_volumes_Å3": {"Co": 13.0, "Zn": 15.2, "Ga": 15.8}}, "ground_state": {"method": "r²SCAN", "program": "our DFT code", "energy_above_hull_meV_per_atom": 0, "magnetic_order": "antiferromagnetic"}, "run_times": {"this_property": ["Our DFT code, r²SCAN single point with Bader charges (6 atoms, 1,215 k-points, spin-polarised): 23 s on 16 vCPUs (AMD EPYC)."]}}